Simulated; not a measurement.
{"formula": "Ba4TeSe3", "space_group": "I4/mmm", "property": "spin–orbit splittings at the band edges", "method": {"name": "r²SCAN with spin–orbit coupling", "program": "dft", "known_error": "In our tests on 11 semiconductors with no atom heavier than tellurium, r²SCAN's split-off energies were typically 5% under the measured ones (in Carrier and Wei, arXiv:cond-mat/0403409), while its gaps are usually too narrow, and its spin splittings have had only one test against measurement (Sakano et al., arXiv:1205.3005)."}, "notes": ["The bands, and so the gap, were made self-consistent with spin–orbit coupling, with no atom moved.", "The crystal has an inversion, which with time reversal keeps every level twofold, so no band's spins are split.", "The remaining notes are on the crystal's structure and ground state.", "The gap in r²SCAN+rVV10 is typically 20 to 30% too narrow, by our tests.", "With spin–orbit coupling a gap in r²SCAN+rVV10 is usually too narrow, so it needn't be nearer the real one than the gap without."], "caution": "Some of these results are doubtful; see the notes after them.", "values": {"r²SCAN_gap_without_the_coupling_eV": 2.21, "r²SCAN_gap_with_the_coupling_eV": 2.02, "valence_top_at": "Γ", "conduction_bottom_at": "Γ", "valence_spin_splitting_meV": 0, "valence_spin_splitting_coefficient_α_eV_Å": 0, "conduction_spin_splitting_meV": 0, "conduction_spin_splitting_coefficient_α_eV_Å": 0}, "structure": {"cell": {"a": 6.726, "c": 13.414}, "sites": [["Ba", "4c", 0, 0.5, 0], ["Ba", "4e", 0, 0, 0.2583], ["Te", "2a", 0, 0, 0], ["Se", "2b", 0, 0, 0.5], ["Se", "4d", 0, 0.5, 0.25]], "relaxed_in": "r²SCAN+rVV10", "starting_structure": "a calculated one from the Alexandria database"}, "ground_state": {"method": "r²SCAN+rVV10", "program": "dft", "energy_above_hull_meV_per_atom": 23, "magnetic_order": "none"}, "notes_on_the_results": {"notes": ["Without the coupling, the valence edge at Γ has three levels within 10 meV. With it, the second pair of levels there lies 19 meV lower than the first, and the third 290 meV lower. The closest fit to one threefold level has a split-off energy of 281 meV. That doesn't count as a value, since without the coupling another level lies only 260 meV beyond them, and may be among those pairs.", "Without the coupling, the conduction edge isn't a threefold level that lies clear of the other bands, so it gets no split-off energy."]}, "run_times": {"this_property": ["r²SCAN single point, 2 runs (8 atoms): 9 s (32 k-points) and 21 s (147 k-points) on 4 vCPUs (Intel Xeon).", "r²SCAN single point with band energies, 2 runs (8 atoms, 32 k-points): 11 s (bands at 6 k-points) and 24 s (bands at 39 k-points) on 4 vCPUs (Intel Xeon).", "r²SCAN+SOC single point with band energies (8 atoms, 32 k-points, with a search for the band edges over many further k-points): 21 s on 16 vCPUs (Intel Xeon).", "Together these used 9.9 vCPU-minutes."]}}